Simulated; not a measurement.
{"formula": "Cd4Te3Se", "space_group": "P-43m", "property": "point defect", "of": {"defect": "interstitial H"}, "method": {"name": "DD-RSH-CAM supercell at one k-point, with the atoms held where r²SCAN+rVV10 left them after a search in PBEsol, and corrected for its size", "program": "VASP 6.6.1, with our DFT code for the band gap and the permittivities, and pydefect 0.10.1 for the correction", "known_error": "Hydrogen's levels were 0.13 eV from measured ones on average in eight semiconductors."}, "notes": ["Charges from +1 to −1 were calculated, in a supercell of 48 atoms whose images lie 11.1 Å apart. There, at one mean-value k-point, away from Γ, VASP relaxed eleven defect structures with PBEsol, and then, with r²SCAN+rVV10, the best at each charge that the defect held. A relaxation stops, often at its first step in the second functional, once it is predicted to gain under 4 meV more in the first or 8 meV in the second, and that gain is counted. One that runs out of steps may have up to 50 meV left. The size correction (after Kumagai and Oba) uses a static permittivity of 10.5.", "Only its likeliest places were calculated, so a lower one may have been missed. Only the nearest neighbours are listed, so longer bonds may be left out.", "The remaining notes are on the crystal's structure and ground state.", "Without spin–orbit coupling, a narrow gap in r²SCAN+rVV10 of a compound of Sb, Te, Hg or Tl can be too wide as well as too narrow.", "With spin–orbit coupling a gap in r²SCAN+rVV10 is usually too narrow, so it needn't be nearer the real one than the gap without."], "caution": "Some of these results are doubtful; see the notes after them.", "structure": {"cell": {"a": 6.414}, "sites": [["Cd", "4e", 0.2409, 0.2409, 0.2409], ["Te", "3c", 0, 0.5, 0.5], ["Se", "1a", 0, 0, 0]], "relaxed_in": "r²SCAN+rVV10", "starting_structure": "an ordered model of a disordered alloy, made by putting other elements into a structure from the Materials Project or the Crystallography Open Database and relaxing it with the learned potential PET-OMat"}, "values": {"host_band_gap_eV": 1.84, "stable_charges": [1, -1], "transition_levels": [{"charges": "+1/-1", "above_valence_band_eV": 1.64, "below_conduction_band_eV": 0.2}]}, "ground_state": {"method": "r²SCAN+rVV10", "program": "our DFT code", "energy_above_hull_meV_per_atom": 11, "magnetic_order": "none"}, "notes_on_the_results": {"notes": ["VASP then ran DD-RSH-CAM on three of the defect's structures and on the perfect cell, with the atoms held. Those are the states that were stable in r²SCAN or might become so, and the hybrid hasn't tested any other charge. The valence-band top is the perfect cell's highest level, moved by r²SCAN's step from its k-point to the true top, and the gap of 1.8 eV is DD-RSH-CAM's by our DFT code. These values leave out spin–orbit coupling, which narrows the ground state's gap by 0.23 eV. DD-RSH-CAM's share of exact exchange falls from 100% at short range to 14% at long range, which is the inverse of the crystal's electronic permittivity, and is half way between at 0.4 Å.", "As the Fermi level rises through the gap, the defect's charge goes from +1 to −1. (+1/−1) lies 1.64 eV above the valence-band top and 0.20 eV below the conduction-band bottom. It takes more than one electron at once (negative U), and there the charge 0 lies 0.19 eV higher by a hydrogen-like estimate.", "Counting from the valence-band top, the study from r²SCAN+rVV10's energies, in HSE06's gap of 1.4 eV, has (+1/−1) at 1.27 eV. That puts (+1/−1) 0.17 eV below HSE06's conduction-band bottom.", "At a charge of +1, it has 1 Se at 1.49 Å, and one Cd atom has moved 1.0 Å away from it. At a charge of −1, it has 2 Cd at 1.92 to 1.97 Å.", "Another form of this crystal is 3 meV per atom lower, so this one may be unstable to a distortion that this supercell can't hold."]}, "run_times": {"this_property": ["Our DFT code, r²SCAN DFPT permittivity and Born charges with their ground state (8 atoms, 5×5×5 k-mesh, 7×7×7 k-mesh for the density and further k-points of its own for the field's response): 41 s on 16 vCPUs (AMD EPYC).", "Our DFT code, RPA@r²SCAN dielectric matrix at one q-point with its ground state (8 atoms, 4 k-points, 1,101 empty bands, 150 eV screening cutoff): 13 s on 16 vCPUs (AMD EPYC).", "Our DFT code, DD-RSH-CAM single point (8 atoms, 54 k-points): 32 s on 16 vCPUs (AMD EPYC).", "Our DFT code, r²SCAN single point, 2 runs (8 atoms): 7 s (32 k-points) and 11 s (128 k-points) on 4 vCPUs (AMD EPYC).", "Our DFT code, r²SCAN single point with band energies, 3 runs (8 atoms): from 4 s (32 k-points, bands at 2 k-points) to 10 s (5×5×5 k-mesh, bands at 4 k-points) on 4 vCPUs (AMD EPYC), summing to 21 s.", "Our DFT code, HSE06 single point (8 atoms, 54 k-points): 25 s on 16 vCPUs (AMD EPYC).", "Our DFT code, r²SCAN DFPT Γ-point phonons, permittivity and Born charges with their ground state (8 atoms, 5×5×5 k-mesh, 7×7×7 k-mesh for the density and further k-points of its own for the field's response): 68 s on 16 vCPUs (AMD EPYC).", "pydefect, finite-size charge corrections, 17 runs: 2 s each on 4 vCPUs (AMD EPYC), summing to 34 s.", "Its runs, timed or not, include those on the perfect crystal, and the semilocal search for the defect's structures."]}}